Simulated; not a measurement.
{"formula": "Y2MnS4", "space_group": "Fd-3m", "property": "lattice thermal conductivity", "of": {"temperature_K": 300}, "method": {"name": "the phonons' Boltzmann equation with three-phonon, four-phonon and isotope scattering but none by spins, and wave-like tunnelling between branches, on forces from r²SCAN", "program": "The DFT code, phono3py 4.13 and FourPhonon 1.3, with our own scripts for the force constants", "known_error": "In our test of r²SCAN near 300 K on 44 crystals that are bonded in three dimensions, it lay typically 13% above single crystals' measured values and 50% above polycrystals', and one in ten was off by a factor of 2. None of those was a metal or a magnet, or held hydrogen."}, "notes": ["The crystal is taken as perfectly ordered, and any mixing of its elements on one kind of site, as in a solid solution, would usually lower the conductivity, and greatly if their masses differ widely.", "The conductivity is a mean over directions, for the perfect lattice as it is at 0 K, whether or not that survives to this temperature.", "The force constants were fitted to the forces in 22 randomly displaced supercells, with Born charges found by perturbation theory with PBEsol+U, on the crystal as relaxed in that, with a U of 3.9 eV on Mn.", "The strongest bonds set the cubic forces' share, which says little of a loosely held atom.", "The carriers' medians are weighted by the heat that each mode carries, and that of the free path needn't be the product of the other two. These medians follow whichever modes still carry the heat, so more scattering can raise them.", "Branches are counted from the lowest at each wavevector.", "The phonons' mesh has 729 wavevectors, and a listed mode's share of the heat is that of all its equivalent wavevectors together. The modes nearest Γ also stand for the longer waves that the mesh misses, so their shares, and those of the lowest frequencies, depend on the mesh.", "Tunnelling between branches is in the conductivity, and is left out of the shares of the heat and of the medians.", "The heat capacity and the diffusivity too are the vibrations' alone.", "Wavevectors q are in the reciprocal axes of the conventional cell.", "The remaining notes are on the crystal's structure and ground state.", "r²SCAN can choose the wrong magnetic order, or give one to a crystal that really has none."], "caution": "The crystal's structure or ground state is in some doubt; see the notes after the results.", "structure": {"origin_choice": 2, "cell": {"a": 11.09}, "sites": [["Y", "16c", 0, 0, 0], ["Mn", "8b", 0.375, 0.375, 0.375], ["S", "32e", 0.2466, 0.2466, 0.2466]], "relaxed_in": "r²SCAN", "starting_structure": "a calculated one from the Alexandria database"}, "values": {"conductivity_W_per_m_K": 7.6, "isotopically_pure_conductivity_W_per_m_K": 7.6, "conductivity_in_100_nm_grains_W_per_m_K": 3.3, "frequency_below_which_heat_is_carried_in_100_nm_grains_cm-1": {"50%": 59, "90%": 158}, "percent_of_heat_by_the_lowest_three_branches_in_100_nm_grains": 60, "lattice_thermal_diffusivity_mm2_per_s": 4.8, "isochoric_heat_capacity_MJ_per_m3_K": 1.57, "heat_carriers": {"median_free_path_nm": 130, "median_speed_km_per_s": 2.6, "median_lifetime_ps": 53, "percent_of_heat_capacity_that_carries_half_the_heat": 0.54}, "frequency_below_which_heat_is_carried_cm-1": {"50%": 34, "90%": 97}, "percent_of_heat_by_frequency_cm-1": {"0 to 20": 21, "20 to 40": 31, "40 to 60": 22, "60 to 80": 10, "80 to 100": 7, "100 to 120": 2, "120 to 140": 1, "140 to 160": 1, "over 160": 4}, "percent_of_heat_by_branch": {"1": 25, "2": 34, "3": 20, "4": 2, "5": 2, "6": 7, "7 to 42": 10}, "modes_that_carry_the_most_heat": [{"branch": 3, "at": "q = (1/9, 1/9, 1/9)", "equivalent_wavevectors": 8, "frequency_cm-1": 32, "speed_km_per_s": 5.5, "lifetime_ps": 100, "percent_of_heat": 10.1}, {"branch": 1, "at": "q = (1/9, 1/9, 1/9)", "equivalent_wavevectors": 8, "frequency_cm-1": 15, "speed_km_per_s": 2.5, "lifetime_ps": 270, "percent_of_heat": 5.5}, {"branch": 2, "at": "q = (1/9, 1/9, 1/9)", "equivalent_wavevectors": 8, "frequency_cm-1": 15, "speed_km_per_s": 2.5, "lifetime_ps": 270, "percent_of_heat": 5.5}, {"branch": 2, "at": "q = (2/9, 0, 0)", "equivalent_wavevectors": 6, "frequency_cm-1": 20, "speed_km_per_s": 2.9, "lifetime_ps": 270, "percent_of_heat": 5.1}, {"branch": 1, "at": "q = (2/9, 0, 0)", "equivalent_wavevectors": 6, "frequency_cm-1": 20, "speed_km_per_s": 2.9, "lifetime_ps": 270, "percent_of_heat": 5.1}, {"branch": 2, "at": "q = (2/9, 2/9, 0)", "equivalent_wavevectors": 12, "frequency_cm-1": 28, "speed_km_per_s": 2.9, "lifetime_ps": 130, "percent_of_heat": 4.3}, {"branch": 2, "at": "q = (1/3, 1/9, 1/9)", "equivalent_wavevectors": 24, "frequency_cm-1": 31, "speed_km_per_s": 2.5, "lifetime_ps": 83, "percent_of_heat": 3.7}, {"branch": 1, "at": "q = (1/3, 1/9, 1/9)", "equivalent_wavevectors": 24, "frequency_cm-1": 30, "speed_km_per_s": 2.8, "lifetime_ps": 68, "percent_of_heat": 3.7}], "heat_capacity_weighted_anharmonic_linewidth_percent_of_frequency": 1.5, "cubic_forces_at_classical_thermal_displacements_percent_of_harmonic": 19, "four_phonon_percent_of_heat_carrying_phonons_scattering": 8, "tunnelling_percent_of_conductivity": 3}, "ground_state": {"method": "r²SCAN", "program": "dft", "energy_above_hull_meV_per_atom": 21, "magnetic_order": "antiferromagnetic"}, "notes_on_the_results": {"notes": ["The forces are those of the antiferromagnetic state that was calculated, at 0 K. Its spins then have less symmetry than the crystal, so the fit averages the force constants over their domains, and misses the harmonic forces by 0.9%. Heat that the spins carry is left out, and so is their scattering of phonons. That scattering would lower the lattice's part, above all where the spins are disordered. In our test at 300 K, MnF₂, MnO and MnTe, and NiO and Fe₂O₃ with a U, came out at 0.7 to 1.4 times their measured conductivities, but Cr₂O₃ at 3.4 times.", "The conductivity would be 8% higher without four-phonon scattering, and unchanged in the relaxation-time approximation.", "Our own correction for the longest sound waves, which phono3py's mesh samples poorly, gives 16% of the conductivity.", "The grains' walls are taken to scatter every phonon. The conductivity in grains includes 0.20 W/(m K) of tunnelling, which was calculated again with the walls' scattering added to the modes' widths.", "By the fitted force constants, the lowest optical mode at Γ is 61 cm⁻¹, with 76% of its kinetic energy on Y and 24% on S; and the lowest mode of the waves that double the cell, at L, is 50 cm⁻¹, moving the atoms mostly across the wavevector, with 60% of its kinetic energy on Y and 32% on S. A mode can be low because its atoms are heavy, so these shares needn't show which atom is held most loosely.", "A separate calculation of its harmonic spectrum, by frozen waves, found no imaginary mode at its own wavevectors.", "The remaining notes are on the crystal's structure and ground state.", "Without a U, the gap in r²SCAN of a compound with moments on an open d shell can be several times too narrow."]}, "run_times": {"this_property": ["Drawing of randomly displaced supercells: 1 s on 4 vCPUs (AMD EPYC).", "r²SCAN single point, 26 runs (spin-polarised): from 27 s (84 atoms, 4 k-points) to 2.5 min (140 atoms, 2×2×2 k-mesh) on 16 vCPUs (AMD EPYC), summing to 25 min.", "PBEsol+U single point (28 atoms, 18 k-points, spin-polarised): 26 s on 4 vCPUs (AMD EPYC).", "PBEsol+U single point (28 atoms, 64 k-points, spin-polarised): 21 s on 16 vCPUs (AMD EPYC).", "PBEsol+U relaxation (28 atoms, 18 k-points, spin-polarised, 5 steps): 19 s on 16 vCPUs (AMD EPYC).", "PBEsol+U single point with band energies, 2 runs (28 atoms, 64 k-points, spin-polarised): 21 s (bands at 4 k-points) and 41 s (bands at 42 k-points) on 16 vCPUs (AMD EPYC).", "PBEsol+U DFPT permittivity and Born charges with their ground state (28 atoms, 36 k-points, further k-points of its own for the field's response, spin-polarised): 2.4 min on 16 vCPUs (AMD EPYC).", "phono3py and FourPhonon, phonon Boltzmann transport with three-phonon scattering and randomly sampled four-phonon processes, after a fit of force constants to given forces (14 atoms, 729 three-phonon q-points): 78 s on 16 vCPUs (AMD EPYC).", "Together these used 8.2 vCPU-hours."]}}